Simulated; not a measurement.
{"formula": "Ge2SiSe6", "space_group": "C2/c", "property": "orbital make-up of the electronic states", "method": {"name": "r²SCAN+rVV10, with Löwdin's projections of the states", "program": "our DFT code", "known_error": "In our tests on 61 crystals, our DFT code and VASP agreed within 0.05 eV on a centre and 1 point on a share nine times in ten, but another choice of orbitals often changes a share by 10 to 60% of itself, and typically moves a centre by 0.1 eV, or by 0.3 for an early metal's d and 0.7 for a metal's p."}, "notes": ["Our DFT code projects the states on free atoms' orbitals, made orthogonal by Löwdin's method, and our own script averages over energy, so counts and shares are approximate.", "A shell's centre is the mean energy of the middle 80% of its filled states, over all its element's atoms, and its marks are the means around their 10% and 90% points. Its count includes its share of the bonds, so a formally empty shell has one too.", "Energies are from the valence-band top, and states are counted down to −17 eV. A shell may have gaps between its marks, so its centre is a mean and needn't be a level. Weight in a distant band can pull a mark far out, and the centre too.", "The shares of the highest filled and the lowest empty state are means over any states that are degenerate with them. Those within 0.3 eV can differ, since a flatter band nearby can outweigh that state.", "The rest of the states lies in shells that aren't named, such as most elements' outer s, or in no orbital, as between the atoms.", "These states are calculated without spin–orbit coupling, which would split Se 4p.", "The remaining notes are on the crystal's structure and ground state.", "The gap in r²SCAN+rVV10 is typically 20 to 30% too narrow, by our tests."], "structure": {"cell": {"a": 13.059, "b": 13.3, "c": 6.125, "beta": 115.54}, "sites": [["Ge", "8f", 0.2129, 0.0855, 0.3694], ["Si", "4e", 0, 0.301, 0.25], ["Se", "8f", 0.0974, 0.4013, 0.5819], ["Se", "8f", 0.1134, 0.2216, 0.1092], ["Se", "8f", 0.1529, 0.0737, 0.6799]], "relaxed_in": "r²SCAN+rVV10", "starting_structure": "a calculated one from the Alexandria database"}, "values": {"filled_shells": {"Ge 4s": {"electrons_per_atom": 1.3, "centre_eV": -9.64, "lower_mark_eV": -14.4, "upper_mark_eV": -6.0}, "Ge 4p": {"electrons_per_atom": 2.3, "centre_eV": null, "lower_mark_eV": null, "upper_mark_eV": -2.1}, "Si 3p": {"electrons_per_atom": 2.3, "centre_eV": null, "lower_mark_eV": null, "upper_mark_eV": -2.3}, "Se 4p": {"electrons_per_atom": 4.4, "centre_eV": -2.43, "lower_mark_eV": -6.1, "upper_mark_eV": -0.5}}, "shares_within_0.3_eV_of_the_valence_band_top_percent": {"Se 4p": 96, "Ge 4p": 1, "the rest": 2}, "shares_within_0.3_eV_of_the_conduction_band_bottom_percent": {"Se 4p": 54, "Ge 4s": 26, "Si 3p": 5, "Ge 4p": 5, "the rest": 10}, "shares_of_the_highest_filled_state_percent": {"Se 4p": 98, "the rest": 2}, "shares_of_the_lowest_empty_state_percent": {"Se 4p": 49, "Ge 4s": 24, "Ge 4p": 7, "Si 3p": 7, "the rest": 14}}, "ground_state": {"method": "r²SCAN+rVV10", "program": "our DFT code", "energy_above_hull_meV_per_atom": 51, "magnetic_order": "none"}, "notes_on_the_results": {"notes": ["Part of Ge 4p lies far down, among the s bands, which pull its lower mark down to −13.2 eV, and can pull its centre too, which comes out at −5.51 eV, so neither is given as a value.", "Part of Si 3p lies far down, among the s bands, which pull its lower mark down to −13.2 eV, and can pull its centre too, which comes out at −5.95 eV, so neither is given as a value."]}, "run_times": {"this_property": ["Our DFT code, r²SCAN+rVV10 single point with density of states (18 atoms, 45 k-points, 490-point k-mesh for the density of states): 75 s on 16 vCPUs (AMD EPYC)."]}}